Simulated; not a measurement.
{"formula": "MgZnO2", "space_group": "P3m1", "property": "infrared spectrum", "method": {"name": "r²SCAN, from the harmonic vibrations at Γ and the Born charges", "program": "dft", "known_error": "In our tests of r²SCAN on 200 measured infrared and Raman lines of 41 crystals, half of the frequencies were within 1.6% and nine in ten within 7%, soft ones worst, but no intensity was compared with a measurement."}, "notes": ["By symmetry, the optical modes are 3A1 + 3E, seen in both Raman and infrared spectra.", "Only a few kinds of bond are examined in naming a mode's motion, so it may also stretch others.", "The lines are at their harmonic, transverse frequencies. Stability away from Γ wasn't calculated. Intensities are areas, averaged over directions and for a mole of the formula as it's written. A relative one has the largest as 100. Brackets give the direction of the field that is absorbed. Only the main shares of the kinetic energy are given.", "The remaining notes are on the crystal's structure and ground state.", "The gap of an oxide of Zn, Cd, In or tetravalent Sn in r²SCAN is often half the real one."], "caution": "The crystal's structure or ground state is in some doubt; see the notes after the results.", "values": {"infrared_active_lines": 6, "strongest_line_cm-1": 292, "its_intensity_km_per_mol": 949, "total_intensity_km_per_mol": 2268, "highest_polar_longitudinal_frequency_cm-1": 737, "lines": [{"frequency_cm-1": 110, "symmetry": "E (⊥ c)", "relative_intensity": 0, "raman_active": true, "kinetic_energy": "Mg 40%, Zn 34%, O 26%"}, {"frequency_cm-1": 292, "symmetry": "E (⊥ c)", "relative_intensity": 100, "raman_active": true, "kinetic_energy": "O 85%", "motion": "stretches Zn–O"}, {"frequency_cm-1": 365, "symmetry": "A1 (∥ c)", "relative_intensity": 60, "raman_active": true, "kinetic_energy": "O 62%, Mg 37%", "motion": "stretches Mg–O"}, {"frequency_cm-1": 414, "symmetry": "A1 (∥ c)", "relative_intensity": 2, "raman_active": true, "kinetic_energy": "Zn 42%, Mg 41%, O 17%"}, {"frequency_cm-1": 478, "symmetry": "E (⊥ c)", "relative_intensity": 55, "raman_active": true, "kinetic_energy": "O 63%, Mg 37%", "motion": "stretches Mg–O"}, {"frequency_cm-1": 652, "symmetry": "A1 (∥ c)", "relative_intensity": 22, "raman_active": true, "kinetic_energy": "O 94%", "motion": "stretches Zn–O"}]}, "structure": {"cell": {"a": 3.092, "c": 5.162}, "sites": [["Mg", "1a", 0, 0, 0], ["Zn", "1b", "1/3", "2/3", 0.4734], ["O", "1b", "1/3", "2/3", 0.834], ["O", "1c", "2/3", "1/3", 0.2823]], "relaxed_in": "r²SCAN", "starting_structure": "a calculated one from the Alexandria database"}, "ground_state": {"method": "r²SCAN", "program": "dft", "energy_above_hull_meV_per_atom": 89, "magnetic_order": "none"}, "notes_on_the_results": {"notes": ["The Born charges, as means over directions and each element's atoms, are 2.10 for Mg, 1.99 for Zn and −2.05 for O.", "The remaining notes are on the crystal's structure and ground state.", "Another structure of this formula, one from the Materials Project in space group R-3m, lies 39 meV per atom below the crystal."]}, "run_times": {"this_property": ["r²SCAN DFPT Γ-point phonons, permittivity and Born charges with their ground state (4 atoms, 450 k-points, further k-points of its own for the field's response): 20 s on 4 vCPUs (AMD EPYC)."]}}